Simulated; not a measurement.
{"material": "amorphous As₁₃Te₆₆Se₂₁", "family": "selector and phase-change alloys", "design": {"base": "Te", "second": "As", "second_percent": 13, "third": "Se", "third_percent": 21, "fourth": null, "fourth_percent": 0}, "nominal_atomic_percent": {"As": 13.0, "Se": 21.0, "Te": 66.0}, "method": "One cell of this glass, which learned potentials quenched from the melt and DFT then relaxed. One cell's values scatter about the glass's. The melts were cooled under a load, which was chosen to bring six trial glasses near their measured densities. So fast a quench leaves more disorder than a real glass has, and the composition may really crystallise or unmix. VASP then calculated the cells in r²SCAN+rVV10 at one k-point, without spin. A cell counts as relaxed if no force is over 0.15 eV/Å. A learned potential proposes how the ions follow a strain or a field, and directions in which it slides are pinned. That can leave one cell's modulus a fifth too high. The moduli are Voigt's averages, an upper bound. Neighbours are counted within 0.4 Å of the sum of their covalent radii but not across four-membered rings, and their means are over the atoms. The mean bond length averages each kind of bond's median. The formation energy is from the elements' crystals and molecules, whose runs had their own cutoff and k-meshes, with no correction. The electrons' responses are plain r²SCAN's. The spectrum is of independent electrons on a finer mesh, with the empty bands raised by HSE06's shift. Tauc's line is fitted where α is 100,000 to 400,000 per cm. The index is at 1550 nm, from that spectrum alone. The index leaves out the defects' absorption, below the Tauc gap or under 0.25 eV in r²SCAN. A nearly gapless cell's index can be a fifth from the others'.", "check_against_measurements": {"summary": "Against measurements on chalcogenide films and glasses, this method's mean error, and its root-mean-square error in a change, were: density 3% low and 4% (32 cases, and 1 with no value); Young's modulus 14% low and 20% (32 cases); index 7% high and 11% (18 cases); dielectric constant κ 4% high and 24% (8 cases, and 2 with no value); Tauc gap 22% low and 29% (27 cases). Over amorphous materials of all sorts, they were 1% high and 2% for 50 bond lengths, and 1% high and 13% for 53 coordination numbers. Between like materials the Tauc gap did no better than predicting no change. There were too few cases to judge dielectric constant κ. No formation energy or thermal conductivity was compared.", "properties": {"density": {"bar": "met", "least_change_taken_as_resolved": "10%"}, "Young's modulus": {"bar": "missed, with an error in a change of 20%, against a bar of 13% and 44% for predicting no change", "least_change_taken_as_resolved": "22%"}, "refractive index": {"bar": "missed, with an error in a change of 11%, against a bar of 3.5% and 22% for predicting no change", "least_change_taken_as_resolved": "13%"}, "mean bond length": {"bar": "missed, with an error in a change of 2.7% among films, against a bar of 2% and 22% for predicting no change", "least_change_taken_as_resolved": "4%"}, "mean coordination number": {"bar": "missed, with an error in a change of 13% (15% among films), against a bar of 10% and 69% for predicting no change", "least_change_taken_as_resolved": "17%"}}, "failed": {"Tauc gap, between like materials": "an error in a change of 29%, against a bar of 9% and 24% for predicting no change"}}, "atoms_in_the_cell": {"As": 14, "Se": 21, "Te": 67}, "density_g_per_cm3": 5.474, "youngs_modulus_gpa": 19.743, "mean_coordination": 2.255, "mean_bond_length_angstrom": 2.699, "formation_energy_ev_per_atom": 0.091, "bulk_modulus_gpa": 14.934, "shear_modulus_gpa": 7.714, "failures": [], "structure_from_the_learned_potential": {"cubic_cell_side_angstrom": 14.923, "positions_angstrom": {"As": [[12.831, 8.825, 3.541], [8.182, 14.144, 6.922], [13.92, 11.541, 10.653], [4.832, 2.313, 12.469], [14.213, 2.957, 8.463], [7.844, 5.064, 12.891], [13.037, 8.788, 1.053], [2.796, 10.068, 11.945], [9.327, 7.344, 11.197], [4.473, 11.175, 14.907], [14.446, 4.828, 13.217], [14.147, 0.105, 10.38], [11.149, 0.362, 8.395], [0.745, 5.698, 7.073]], "Se": [[10.463, 14.247, 6.23], [9.38, 7.189, 8.831], [14.396, 10.788, 12.865], [14.701, 5.31, 9.286], [6.253, 6.734, 13.541], [6.796, 2.984, 13.661], [9.194, 4.909, 0.015], [13.532, 0.011, 8.001], [2.036, 3.78, 2.746], [0.491, 3.353, 6.409], [11.997, 12.926, 11.172], [14.134, 5.45, 0.632], [3.907, 9.068, 13.826], [12.529, 9.519, 7.047], [7.039, 9.522, 8.71], [3.056, 5.69, 7.737], [4.369, 10.526, 2.22], [0.811, 13.184, 10.482], [10.924, 6.372, 14.299], [1.495, 3.454, 13.487], [0.816, 1.945, 10.052]], "Te": [[13.695, 12.977, 1.377], [7.27, 11.763, 5.993], [2.108, 14.19, 6.352], [3.19, 8.272, 10.0], [9.115, 2.456, 5.479], [7.621, 11.159, 14.743], [9.32, 2.111, 11.811], [8.982, 14.479, 12.848], [11.97, 6.35, 8.676], [11.9, 2.252, 10.839], [11.154, 6.429, 3.497], [9.763, 10.24, 6.48], [8.175, 6.849, 5.292], [0.689, 7.168, 12.813], [12.026, 0.534, 2.962], [3.605, 14.636, 8.691], [1.869, 12.245, 14.745], [5.853, 0.415, 10.899], [8.281, 7.939, 2.608], [7.001, 2.083, 8.93], [4.593, 14.186, 4.725], [13.923, 6.474, 4.053], [14.922, 10.673, 3.689], [2.873, 14.546, 13.543], [11.28, 3.322, 3.271], [2.006, 8.304, 4.593], [10.723, 2.917, 7.78], [1.305, 0.519, 2.73], [4.546, 11.978, 11.277], [4.826, 1.834, 7.229], [7.414, 13.87, 3.581], [1.458, 11.226, 7.665], [3.857, 6.127, 5.246], [13.659, 3.067, 1.651], [10.019, 14.619, 0.45], [5.92, 7.876, 6.564], [10.147, 9.827, 11.872], [13.2, 11.721, 5.912], [8.577, 13.391, 9.458], [5.372, 2.484, 3.424], [12.763, 2.154, 13.914], [7.123, 4.102, 6.407], [10.782, 11.396, 4.083], [2.899, 13.005, 2.697], [8.042, 10.736, 2.812], [13.867, 14.529, 13.892], [7.934, 1.035, 1.766], [14.17, 0.139, 4.695], [6.511, 4.674, 2.119], [5.483, 11.622, 8.424], [0.654, 9.36, 1.094], [0.673, 8.837, 8.991], [3.723, 1.88, 1.24], [6.408, 5.352, 9.867], [6.333, 7.989, 11.141], [4.88, 6.919, 2.337], [4.068, 4.296, 10.848], [11.638, 5.935, 11.503], [11.726, 11.11, 0.73], [13.175, 8.478, 12.305], [7.23, 10.997, 11.878], [5.336, 14.775, 14.851], [3.486, 10.113, 6.203], [9.429, 8.803, 14.523], [10.777, 11.707, 9.045], [2.205, 5.961, 1.55], [3.351, 5.21, 13.801]]}}, "structure_relaxed_by_dft": {"cubic_cell_side_angstrom": 15.058, "positions_angstrom": {"As": [[12.879, 9.011, 4.149], [8.224, 14.233, 7.162], [14.012, 11.609, 10.738], [4.826, 2.519, 12.652], [14.505, 3.026, 8.705], [7.959, 5.188, 13.047], [13.033, 8.787, 0.531], [2.834, 10.34, 12.157], [9.534, 7.424, 11.177], [4.552, 11.166, 0.195], [14.637, 4.785, 13.273], [14.282, 0.047, 10.49], [11.141, 0.439, 8.546], [0.865, 5.781, 7.407]], "Se": [[10.501, 14.406, 6.416], [9.919, 7.581, 8.812], [14.578, 10.817, 12.925], [0.043, 5.258, 9.645], [6.403, 6.873, 13.578], [6.904, 3.048, 13.716], [9.224, 5.017, 0.105], [13.529, 0.057, 8.157], [1.987, 3.857, 2.759], [0.634, 3.45, 6.651], [12.178, 13.107, 11.357], [14.203, 5.263, 0.559], [4.052, 9.203, 13.868], [12.646, 9.395, 6.494], [7.009, 9.553, 8.556], [3.219, 5.901, 7.882], [4.292, 10.405, 2.369], [0.787, 13.178, 10.462], [10.934, 6.429, 14.413], [1.648, 3.529, 13.461], [0.972, 1.771, 10.123]], "Te": [[13.82, 13.055, 1.151], [7.373, 11.93, 6.127], [1.89, 14.152, 6.512], [3.262, 8.52, 10.26], [9.282, 2.536, 5.51], [7.481, 11.136, 0.041], [9.426, 2.091, 12.014], [9.012, 14.537, 12.828], [12.386, 6.58, 8.912], [12.029, 2.184, 10.988], [11.589, 6.044, 3.236], [9.926, 10.42, 6.471], [8.442, 7.053, 5.406], [0.752, 7.144, 12.945], [12.234, 14.985, 2.628], [3.427, 14.843, 8.732], [1.797, 12.303, 14.944], [5.729, 0.573, 11.063], [8.282, 7.93, 2.765], [7.247, 2.002, 9.26], [4.626, 14.235, 4.837], [14.13, 6.67, 4.37], [14.768, 10.895, 3.662], [2.895, 14.554, 13.693], [11.433, 3.325, 3.127], [2.037, 8.381, 4.816], [10.819, 3.013, 7.767], [1.621, 0.518, 2.669], [4.662, 12.301, 11.515], [5.307, 2.06, 7.201], [7.308, 14.023, 3.724], [1.306, 11.254, 7.658], [3.663, 6.162, 5.326], [13.814, 2.865, 1.513], [9.849, 14.573, 0.406], [6.124, 8.081, 6.637], [10.218, 9.879, 12.106], [13.311, 12.291, 5.809], [8.522, 12.974, 9.522], [5.469, 2.768, 3.556], [12.962, 1.979, 13.844], [7.003, 4.05, 6.102], [10.723, 11.657, 4.112], [3.006, 13.107, 2.77], [8.012, 10.72, 3.004], [14.335, 14.623, 13.836], [7.964, 1.036, 1.817], [14.119, 14.841, 4.701], [6.228, 4.804, 1.843], [5.201, 12.656, 8.433], [0.401, 9.391, 1.09], [0.708, 8.888, 9.223], [3.675, 1.994, 1.335], [6.554, 5.399, 9.903], [6.505, 8.114, 10.901], [4.727, 7.101, 2.331], [4.164, 4.463, 10.918], [11.773, 5.904, 11.581], [11.646, 10.993, 0.517], [13.356, 8.51, 12.58], [7.103, 11.17, 12.157], [5.304, 14.981, 0.019], [3.47, 10.306, 6.257], [9.457, 8.87, 14.697], [11.013, 11.787, 9.326], [2.175, 5.988, 1.49], [3.424, 5.336, 13.899]]}}, "run_times": ["melt and quench on a learned NEP in LAMMPS, and an anneal on PET-MAD-S 1.6, 6 runs (98 to 102 atoms): 977 to 1,087 s each on 4 vCPUs (AMD EPYC).", "r²SCAN+rVV10 relaxation in VASP, 6 runs (98 to 102 atoms): 1,305 to 3,990 s each on 16 vCPUs (AMD EPYC, Intel Xeon).", "a step, with no result, 4 runs: 85 to 11,497 s each on 16 vCPUs (AMD EPYC, Intel Xeon).", "r²SCAN+rVV10 elastic constants in VASP, 5 runs (98 to 102 atoms): 1,280 to 1,874 s each on 16 vCPUs (AMD EPYC, Intel Xeon).", "HSE06 levels in VASP, 4 runs (98 to 102 atoms): 187 to 287 s each on 16 vCPUs (AMD EPYC, Intel Xeon).", "r²SCAN optical spectrum in VASP, 4 runs (98 to 102 atoms): 525 to 863 s each on 16 vCPUs (AMD EPYC, Intel Xeon).", "r²SCAN+rVV10 elastic constants in VASP, with no result: 403 s on 16 vCPUs (AMD EPYC)."]}